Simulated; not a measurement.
{"formula": "Ba2SrWO6", "space_group": "I4/m", "property": "effective masses", "method": {"name": "r²SCAN without spin–orbit coupling or phonons, as the bare bands' conductivity masses, averaged over each edge's carriers at 300 K", "program": "The DFT code and BoltzTraP2 26.3.1", "known_error": "We have no test on bands as narrow as its holes', whose masses depend strongly on the functional, and whose real carriers often hop as small polarons, while in our tests the electrons' masses of 12 semiconductors were 8% off HSE06's."}, "notes": ["A carrier's mass is the harmonic mean over directions.", "The distance to the next band is the least at one k-point, among the states within 0.1 eV of the edge.", "Spin–orbit coupling on its heavy atoms can change the masses markedly.", "Coordinates of k are in the reciprocal axes of the conventional cell.", "The remaining notes are on the crystal's structure and ground state.", "In a wide-gap oxide of Ti, V, Nb, Ta, Mo or W, the gap in r²SCAN is typically 0 to 15% below the measured edge of absorption, by our tests."], "values": {"electron_mass_mₑ": 0.88, "electron_masses_by_direction_mₑ": {"in the ab plane": 1.1, "along c": 0.64}, "electron_density_of_states_mass_mₑ": 1.6, "effective_density_of_conduction_states_at_300_K_per_cm3": 4.9e+19, "conduction_bottom_at": "zone-boundary point k = (0.5, 0.5, 0)", "distance_to_the_next_conduction_band_eV": 0.84, "hole_mass_mₑ": 5.2, "hole_masses_by_direction_mₑ": {"in the ab plane": 4.2, "along c": 9.5}, "hole_density_of_states_mass_mₑ": 14, "effective_density_of_valence_states_at_300_K_per_cm3": 1.3e+21, "valence_top_at": "near k = (0.27, 0.01, 0.96)", "distance_to_the_next_valence_band_eV": 0.04}, "structure": {"cell": {"a": 6.028, "c": 8.701}, "sites": [["Ba", "4d", 0, 0.5, 0.25], ["Sr", "2a", 0, 0, 0], ["W", "2b", 0, 0, 0.5], ["O", "4e", 0, 0, 0.2779], ["O", "8h", 0.227, 0.3337, 0]], "relaxed_in": "r²SCAN", "starting_structure": "a calculated one from the Open Quantum Materials Database"}, "ground_state": {"method": "r²SCAN", "program": "dft", "energy_above_hull_meV_per_atom": 0, "magnetic_order": "none"}, "run_times": {"this_property": ["r²SCAN single point with band energies, 2 runs (10 atoms, 4×4×4 k-mesh): 6 s (bands at 1 k-point) and 9 s (bands at 52 k-points) on 4 vCPUs (AMD EPYC).", "r²SCAN single point with band energies, 4 runs (10 atoms, 4×4×4 k-mesh): from 7 s (bands at 267 k-points) to 13 s (bands at 320 k-points) on 16 vCPUs (AMD EPYC), summing to 37 s.", "BoltzTraP2, band interpolation and Boltzmann transport (10 atoms, 9 bands, 557 irreducible k-points): 9 s on 4 vCPUs (AMD EPYC).", "Together these used 11 vCPU-minutes."]}}